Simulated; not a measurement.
{"formula": "Rh8Ir", "space_group": "I4/mmm", "property": "Bader charges", "method": {"name": "r²SCAN, with Bader's analysis of the density", "program": "our DFT code", "known_error": "In our tests on over 100 crystals, our DFT code's and VASP's mean charges of an element differed by 0.01 e in the median, and by about 0.3 e at most, in perchlorates, where our DFT code's match a calculation with all the electrons."}, "notes": ["A Bader charge is not an oxidation state: in a salt it's usually smaller, and in an alloy it also counts how the atoms share the space.", "Our own script averages the atoms' charges, and gives any maximum of the density on a bond between two like atoms of a non-metal or metalloid to those atoms.", "Electrons between the atoms, as in an electride, count as an atom's unless the density has a maximum there.", "The values leave out spin–orbit coupling."], "values": {"mean_charges_e": {"Rh": 0.02, "Ir": -0.13}, "mean_basin_volumes_Å3": {"Rh": 13.6, "Ir": 15.1}}, "structure": {"cell": {"a": 8.07, "c": 3.806}, "sites": [["Rh", "8h", 0.3347, 0.3347, 0], ["Rh", "8i", 0.3327, 0, 0], ["Ir", "2a", 0, 0, 0]], "relaxed_in": "r²SCAN", "starting_structure": "a calculated one from the Open Quantum Materials Database"}, "ground_state": {"method": "r²SCAN", "program": "our DFT code", "energy_above_hull_meV_per_atom": 0, "magnetic_order": "none"}, "run_times": {"this_property": ["Our DFT code, r²SCAN single point with Bader charges (9 atoms, 648 k-points): 25 s on 4 vCPUs (AMD EPYC)."]}}